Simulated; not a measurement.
{"formula": "SrRuO3", "space_group": "R-3c", "property": "electric field gradients and quadrupole couplings", "method": {"name": "r²SCAN", "program": "dft", "known_error": "In our tests on 74 crystals, none a known magnet or with a U, 83 quadrupole couplings lay typically 10% from the measured ones, but small ones can be far off, and in four salts with nearly degenerate d orbitals Fe's Mössbauer splittings were mostly 1.6 to 3 times too large."}, "notes": ["The gradients are for atoms at rest. Vzz is the tensor's principal value of largest size. A coupling is the size of eQVzz/h, for the isotope's tabulated quadrupole moment Q (Stone, IAEA, INDC(NDS)-0833, 2021).", "The gradients are those of the magnetic state, whose order, uneven filling of the orbitals or slight distortion can give a site a gradient or an asymmetry that the structure's symmetry forbids. Where it makes a site's atoms differ, the largest is given. An NQR line leaves out the hyperfine field of that order, which would split it.", "The remaining notes are on the crystal's structure and ground state.", "Without a U, r²SCAN can turn an insulating oxide or halide with moments into a metal.", "r²SCAN can give a metal moments that are too large, or that the real one lacks, and can choose the wrong order."], "caution": "Some of these results are doubtful; see the notes after them.", "values": {"sites": {"Sr": {"Vzz_1e21_V_per_m2": 2.88, "asymmetry": 0.0, "isotope": "87Sr", "quadrupole_coupling_size_MHz": 21.2, "highest_NQR_line_MHz": 3.54}, "Ru": {"Vzz_1e21_V_per_m2": -0.88, "asymmetry": 0.0, "isotope": "101Ru", "quadrupole_coupling_size_MHz": 9.77, "highest_NQR_line_MHz": 2.93}, "O": {"Vzz_1e21_V_per_m2": 10.1, "asymmetry": 0.02, "Vzz_axis": "towards a neighbouring Ru", "isotope": "17O", "quadrupole_coupling_size_MHz": 6.25, "highest_NQR_line_MHz": 1.87}}}, "structure": {"cell": {"a": 5.598, "c": 13.414}, "sites": [["Sr", "6a", 0, 0, 0.25], ["Ru", "6b", 0, 0, 0], ["O", "18e", 0.4471, 0, 0.25]], "relaxed_in": "r²SCAN", "starting_structure": "a calculated one from the Open Quantum Materials Database"}, "ground_state": {"method": "r²SCAN", "program": "dft", "energy_above_hull_meV_per_atom": 0, "magnetic_order": "ferromagnetic"}, "notes_on_the_results": {"notes": ["Among the atoms of O, Vzz lies along 3 different directions.", "By Löwdin's projections, O's p orbital along the axis of Vzz holds 1.49 electrons, and the two across it 1.72 each on average. These counts move charge from anions to cations, so they compare only between sites with like neighbours, and to about 0.03 electron. In our tests such counts followed large changes of a gradient, but not always those of about 10%.", "At Sr and Ru, a coarser mesh of k-points may change the gradient by up to a quarter, or by 0.04 × 10²¹ V/m² where it is small.", "The remaining notes are on the crystal's structure and ground state.", "The crystal's relaxation began in space group C2/c with 10 atoms in the primitive cell, and ended within 0.03 Å of the higher symmetry of space group R-3c.", "The ground state leaves out spin–orbit coupling, which is strong on Ru, and can change or remove the moments, and with them the order and any gap."]}, "run_times": {"this_property": ["r²SCAN single point with electric field gradients, 2 runs (10 atoms, spin-polarised): 39 s (1,536 k-points) and 56 s (15×15×15 k-mesh) on 16 vCPUs (AMD EPYC).", "r²SCAN single point (10 atoms, 9×9×9 k-mesh, spin-polarised): 32 s on 16 vCPUs (AMD EPYC).", "Together these used 34 vCPU-minutes."]}}